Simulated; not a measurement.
{"formula": "LaPd3", "space_group": "Pm-3m", "property": "relaxed structure and ground state", "method": {"name": "r²SCAN", "program": "dft", "in_general": "The crystal is relaxed with density functional theory in a plane-wave PAW code, using r²SCAN, a meta-GGA functional, with spin. DFT starts from a learned potential's guess (PET-MAD or PET-OMat) where that lies near the starting structure, and from the starting structure too where the guess goes far. A few collinear magnetic orders are tried wherever a moment survives, and the relaxation keeps the starting symmetry unless such an order lowers it. All this is at 0 K, for perfectly ordered crystals, without zero-point energy, spin–orbit coupling, a Hubbard U or long-range dispersion forces."}, "values": {"volume_Å3_per_atom": 18.54, "density_g_per_cm3": 10.26, "formation_energy_eV_per_atom": -0.82, "cohesive_energy_eV_per_atom": 4.88, "band_gap_eV": 0.0, "magnetic_order": "none"}, "structure": {"cell": {"a": 4.201}, "sites": [["La", "1a", 0, 0, 0], ["Pd", "3c", 0, 0.5, 0.5]], "relaxed_in": "r²SCAN", "starting_structure": "a measured one from the Crystallography Open Database", "before_relaxation": {"space_group": "Pm-3m", "cell": {"a": 4.228}, "sites": [["La", "1a", 0, 0, 0], ["Pd", "3c", 0, 0.5, 0.5]]}}, "measured": ["Measured at an unlisted temperature: a = 4.228 Å (Croft and Levine, Journal of Applied Physics 53, 2122, 1982; COD 1523422). The relaxed volume is 1.9% smaller."], "notes_on_the_results": {"notes": ["Relaxed LaPd₃: space group Pm-3m, 4 atoms in the primitive cell, 18.54 Å³ per atom, 10.26 g/cm³", "Neighbours: La has 12 Pd at 2.97 Å [cuboctahedron]. Pd has 4 La at 2.97 Å and 8 Pd at 2.97 Å [cuboctahedron].", "Formation energy: −0.820 eV per atom, from double hcp La (space group P6_3/mmc) and fcc Pd (space group Fm-3m, ferromagnetic in r²SCAN, unlike the real metal; the moments lower it by about 10 meV per atom).", "Magnetism: no moments. No lower state came from starting with parallel spins.", "Band gap (r²SCAN): none, so it is a metal. The density of states at the Fermi level, averaged over about 0.1 eV, is 0.23 per eV per atom."]}, "run_times": {"this_calculation": ["r²SCAN single point, 4 runs (4 atoms): from 4 s (500 k-points, light settings) to 5 s (500 k-points, spin-polarised, light settings) on 4 vCPUs (AMD EPYC), summing to 18 s.", "r²SCAN relaxation, 2 runs (4 atoms, 4 steps): 5 s (500 k-points) and 11 s (2,916 k-points) on 4 vCPUs (AMD EPYC).", "r²SCAN single point with band energies (4 atoms, 686 k-points, bands at 118 k-points): 6 s on 4 vCPUs (AMD EPYC).", "Together these used 2.7 vCPU-minutes."]}}